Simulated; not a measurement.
{"formula": "Sc4SbS3", "space_group": "P6_3/mmc", "property": "Mössbauer parameters", "of": {"nucleus": "121Sb"}, "method": {"name": "r²SCAN", "program": "dft", "known_error": "In our tests its isomer shifts missed 16 measured ones by 0.5 mm/s on average, and its quadrupole couplings missed 83 measured ones of various elements, three of them Sb's, by 10% in the median."}, "notes": ["The parameters are for atoms at rest. Velocities are for the γ ray of 37.13 keV. The coupling is eQVzz, for the ground level's tabulated quadrupole moment Q of −543 mb (Stone, IAEA, INDC(NDS)-0833, 2021).", "The isomer shift is against InSb, from the density at the nucleus by a straight line that is fitted to the measured shifts of 16 sites. In our tests that line put InSb itself at +0.47 mm/s, and not at zero. How well it ranks similar crystals hasn't been tested.", "Spin–orbit coupling is left out, which can move the gradients at and beside Sb. In our tests it moved some heavy elements' by next to nothing, and Bi's in Bi₂Se₃ by over half."], "values": {"sites": {"Sb": {"isomer_shift_mm_per_s": 1.26, "quadrupole_coupling_mm_per_s": 1.64, "Vzz_1e21_V_per_m2": -3.75, "asymmetry": 0, "Vzz_axis": "along c"}}}, "structure": {"cell": {"a": 3.768, "c": 25.195}, "sites": [["Sc", "4e", 0, 0, 0.1745], ["Sc", "4f", "1/3", "2/3", 0.0597], ["Sb", "2c", "1/3", "2/3", 0.25], ["S", "2a", 0, 0, 0], ["S", "4f", "1/3", "2/3", 0.6173]], "relaxed_in": "r²SCAN", "starting_structure": "a calculated one from the Alexandria database"}, "ground_state": {"method": "r²SCAN", "program": "dft", "energy_above_hull_meV_per_atom": 33, "magnetic_order": "none"}, "notes_on_the_results": {"notes": ["By Löwdin's projections, Sb's valence shell holds 1.58 s and 3.97 p electrons, of which the p orbital along the axis of Vzz holds 1.39 electrons, and the two across it 1.29 each on average. These counts move charge from anions to cations, so they compare only between sites with like neighbours, and to about 0.03 electron. In our tests an imbalance of under 0.2 electron followed the gradient poorly. In a few test crystals an s electron was worth about −19 mm/s of shift, and a p electron +1."]}, "run_times": {"this_property": ["r²SCAN single point with electric field gradients (16 atoms, 867 k-points): 8 s on 16 vCPUs (AMD EPYC).", "r²SCAN single point with electric field gradients (16 atoms, 338 k-points): 21 s on 4 vCPUs (AMD EPYC).", "r²SCAN single point (16 atoms, 338 k-points): 22 s on 4 vCPUs (AMD EPYC).", "Together these used 5.0 vCPU-minutes."]}}